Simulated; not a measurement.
{"formula": "CaNiSnO(PO4)2", "space_group": "Pnma", "property": "orbital make-up of the electronic states", "method": {"name": "r²SCAN+U (U = 2.4 eV on Ni), with Löwdin's projections of the states", "program": "our DFT code", "known_error": "In our tests on eleven compounds of Cr to Ni, VASP's U, which acts on other orbitals than our DFT code's, gave the d states 1 to 9 points more of the valence edge, in one made the lowest empty state another band's, and moved the d states' centre up by up to 0.4 eV and the anion's p down by up to 0.6 in the five where those were compared, while another choice of orbitals often changes a share by 10 to 60% of itself."}, "notes": ["Our DFT code projects the states on free atoms' orbitals, made orthogonal by Löwdin's method, and our own script averages over energy, so counts and shares are approximate.", "A shell's centre is the mean energy of the middle 80% of its filled states, over all its element's atoms, and its marks are the means around their 10% and 90% points. Its count includes its share of the bonds, so a formally empty shell has one too.", "What a shell has below the lowest energy that is counted, as in the 2s bands of N, O and F, is left out, so its count can be short.", "Energies are from the valence-band top, and states are counted down to −12 eV, or −17 for Sn 5s. A shell may have gaps between its marks, so its centre is a mean and needn't be a level. Weight in a distant band can pull a mark far out, and the centre too.", "The U lowers the filled states of the shell that it acts on and raises the empty ones, so these figures depend on its size.", "The shares of the highest filled and the lowest empty state are means over any states that are degenerate with them. Those within 0.3 eV can differ, since a flatter band nearby can outweigh that state.", "The empty d shell of Ca is projected on for the shares, and not for the counts.", "The d shell of Ca is wide enough to take in part of the neighbours' states, so its weight in the filled states can be too high.", "These states are calculated without spin–orbit coupling, which would split Sn 5p.", "The remaining notes are on the crystal's structure and ground state.", "In our tests on oxides of divalent Mn or Ni, the gap in r²SCAN with a U was mostly too narrow, by up to 1.8 eV.", "r²SCAN+U can choose the wrong magnetic order, or give one to a crystal that really has none."], "caution": "Some of these results are doubtful; see the notes after them.", "values": {"filled_shells": {"Ni 3d": {"electrons_per_atom": 8.2, "centre_eV": -2.24, "lower_mark_eV": -4.8, "upper_mark_eV": -0.6}, "Sn 5s": {"electrons_per_atom": 0.6, "centre_eV": -7.84, "lower_mark_eV": -10.0, "upper_mark_eV": -3.7}, "Sn 5p": {"electrons_per_atom": 0.9, "centre_eV": -5.59, "lower_mark_eV": -8.7, "upper_mark_eV": -2.5}, "P 3p": {"electrons_per_atom": 1.0, "centre_eV": -5.85, "lower_mark_eV": -7.2, "upper_mark_eV": -3.4}, "O 2p": {"electrons_per_atom": 5.1, "centre_eV": -3.48, "lower_mark_eV": -7.1, "upper_mark_eV": -1.1}}, "shares_within_0.3_eV_of_the_valence_band_top_percent": {"O 2p": 64, "Ni 3d": 29, "Sn 5p": 1, "Ca 3d": 1, "the rest": 4}, "shares_within_0.3_eV_of_the_conduction_band_bottom_percent": {"Sn 5s": 36, "O 2p": 16, "Ni 3d": 3, "Sn 5p": 2, "P 3p": 1, "Ca 3d": 1, "the rest": 40}, "shares_of_the_highest_filled_state_percent": {"O 2p": 60, "Ni 3d": 34, "Ca 3d": 1, "Sn 5p": 1, "the rest": 4}, "shares_of_the_lowest_empty_state_percent": {"Sn 5s": 35, "O 2p": 14, "Ni 3d": 2, "Sn 5p": 2, "P 3p": 1, "Ca 3d": 1, "the rest": 46}}, "structure": {"cell": {"a": 14.222, "b": 6.545, "c": 7.563}, "sites": [["Ca", "4c", 0.2079, 0.25, 0.0877], ["Ni", "4a", 0, 0, 0], ["Sn", "4c", 0.1194, 0.25, 0.6516], ["P", "4c", 0.313, 0.25, 0.6188], ["P", "4c", 0.4316, 0.25, 0.1449], ["O", "4c", 0.0015, 0.25, 0.5076], ["O", "4c", 0.0636, 0.25, 0.8851], ["O", "4c", 0.2328, 0.25, 0.4726], ["O", "4c", 0.2517, 0.25, 0.7899], ["O", "4c", 0.4814, 0.25, 0.3223], ["O", "8d", 0.1294, 0.5553, 0.1098], ["O", "8d", 0.1365, 0.5662, 0.6272]], "relaxed_in": "r²SCAN+U (U = 2.4 eV on Ni)", "starting_structure": "a calculated one from the Materials Project"}, "ground_state": {"method": "r²SCAN+U", "program": "our DFT code", "energy_above_hull_meV_per_atom": 30, "magnetic_order": "antiferromagnetic"}, "notes_on_the_results": {"notes": ["The rest of the states lies in shells that aren't named, such as most elements' outer s, or in no orbital, as between the atoms. At the conduction-band bottom it is so large that the named shells are a poor description. Most metals' empty p shells aren't projected on, so their neighbours' counts and shares take in part of that weight."]}, "run_times": {"this_property": ["Our DFT code, r²SCAN+U single point with density of states, 2 runs (56 atoms, 48 k-points, 288-point k-mesh for the density of states, spin-polarised): 8.1 to 9.7 min each on 16 vCPUs (AMD EPYC).", "Of these, the runs added for the analysis of the shells (methods run: r²SCAN+U) used 2.2 vCPU-hours.", "Of these, the runs added for the analysis of the band edges (methods run: r²SCAN+U) used 2.6 vCPU-hours.", "A calculation may also rest on runs that weren't added for it."]}}